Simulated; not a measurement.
{"formula": "SrCo3Si2", "space_group": "P6/mmm", "property": "relaxed structure and formation energy", "method": {"name": "r²SCAN", "program": "dft", "known_error": "On alloys and other crystals with few anions or none in our tests, it missed measured formation enthalpies by 0.05 eV per atom and volumes by 1.5% on average. Its competing phases and elements may have used any of our builds. Put on one zero, their energies agreed within 0.13 meV per atom in nine of ten, but about one magnetic run in fifty ended in another state."}, "notes": ["A learned potential took the relaxation's first steps, and DFT finished it. No distortion of lower symmetry was looked for, except any that an order of spins or orbitals brings, so the crystal may be unstable against one.", "The hull is built from a list of measured and predicted phases of these elements, in the same method. Most of those were relaxed by a learned potential and then loosely by DFT, which in a few left the potential's cell as it was.", "In our tests the cohesive energies of 22 transition metals missed by 0.4 eV per atom on average, and a compound carries its elements' errors in proportion.", "The states at the Fermi level are averaged over about 0.1 eV.", "The formation energy is relative to fcc Sr (ferromagnetic in r²SCAN, unlike the real metal; the moments lower that metal by about 8 meV per Sr atom), ferromagnetic fcc Co (lower in r²SCAN than its usual form) and diamond Si.", "Our list of phases has no other structure of this formula, so none was compared.", "r²SCAN puts the magnetic metals Cr, Fe and Co too low in energy beside many of their compounds, so one that has been made can seem unstable, most of all where that element is among its competing phases. In our tests, the formation energies of CoSb, Co₂P, Zr₂Co, HfCo₂, FeGe, FeSi and Cr₃Si lay about 0.1 to 0.2 eV per atom above measured ones, but those of Pt's alloys with Cr or Fe (CrPt₃, FePt, FePt₃ and Fe₃Pt) lay about as far below."], "caution": "Some of these results are doubtful; see the notes after them.", "values": {"formation_energy_eV_per_atom": -0.26, "energy_above_hull_meV_per_atom": 119, "cohesive_energy_eV_per_atom": 4.48, "band_gap_eV": 0.0, "states_at_fermi_level_per_eV_per_atom": 0.45, "unenhanced_sommerfeld_coefficient_mJ_per_K2_per_mol_of_atoms": 1.05, "density_g_per_cm3": 6.21, "volume_Å3_per_atom": 14.29, "magnetic_order": "none", "kind_of_order_is_decided_in_this_method": false, "list_of_orders": [{"order": "no moments", "energy_meV_per_magnetic_atom": 0}, {"order": "parallel spins (0.2 to 0.7 μB on Co)", "energy_meV_per_magnetic_atom": 2.2}], "dimensions_of_bonding": 3, "is_polar": false, "nearest_neighbours_Å": {"Co–Si": 2.3, "Sr–Si": 3.13}, "neighbours": {"Sr": "6 Si at 3.13 Å, 12 Co at 3.19 Å and 2 Sr at 3.36 Å", "Co": "4 Si at 2.30 Å, 4 Co at 2.71 Å and 4 Sr at 3.19 Å", "Si": "6 Co at 2.30 Å, 3 Sr at 3.13 Å and 3 Si at 3.13 Å"}, "lowest_mixture_of_other_formulas": [{"formula": "SrCo2Si2", "space_group": "I4/mmm", "share_of_atoms": 0.833, "formation_energy_eV_per_atom": -0.455, "structure_is_from": "the Materials Project"}, {"formula": "Co", "share_of_atoms": 0.167}], "energy_above_that_mixture_meV_per_atom": 119}, "structure": {"cell": {"a": 5.429, "c": 3.358}, "sites": [["Sr", "1a", 0, 0, 0], ["Co", "3g", 0.5, 0, 0.5], ["Si", "2c", "1/3", "2/3", 0]], "relaxed_in": "r²SCAN", "before_relaxation": {"source": "a calculated one from the Alexandria database", "space_group": "P6/mmm", "cell": {"a": 5.426, "c": 3.438}, "sites": [["Sr", "1a", 0, 0, 0], ["Co", "3g", 0.5, 0, 0.5], ["Si", "2c", "1/3", "2/3", 0]]}}, "notes_on_the_results": {"notes": ["The magnetic order is undecided, since the lowest states are too close to rank with confidence. One of them has a net moment of 0.3 μB per formula unit, and the values are for another.", "This is the lowest state found from seven collinear starts. The list's distances and energies, per magnetic atom, are from rougher runs with fewer k-points, on the structure relaxed from parallel spins. With the two compared states relaxed and with the full k-points, this state lies 1.6 meV per magnetic atom below parallel spins. The atoms that count as magnetic here are 1/3 of the Co."]}, "run_times": {"relaxation_and_ground_state": ["The learned potential PET-OMat, first guess at the structure, which DFT may not use (6 atoms): 9 s on 4 vCPUs (AMD EPYC).", "r²SCAN single point, 12 runs: from 5 s (6 atoms, 539 k-points, light settings) to 40 s (6 atoms, 1,056 k-points, spin-polarised) on 4 vCPUs (AMD EPYC), summing to 2.4 min.", "r²SCAN single point, 3 runs (12 atoms, spin-polarised, light settings): from 10 s (288 k-points) to 14 s (264 k-points) on 16 vCPUs (AMD EPYC), summing to 34 s.", "r²SCAN relaxation, 2 runs (6 atoms, 5 steps): 9 s (539 k-points) and 15 s (1,215 k-points) on 4 vCPUs (AMD EPYC).", "r²SCAN relaxation, 2 runs (6 atoms, 539 k-points, spin-polarised): 13 s (5 steps) and 18 s (4 steps) on 16 vCPUs (AMD EPYC).", "r²SCAN single point with band energies (6 atoms, 588 k-points, bands at 209 k-points): 7 s on 4 vCPUs (AMD EPYC).", "Together these used 30 vCPU-minutes."]}}